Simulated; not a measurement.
{"formula": "SrLaAsSe", "space_group": "R3m", "property": "core-level shift in X-ray photoemission", "of": {"line": "As 3d", "reference": "arsenic, in space group 166"}, "method": {"name": "r²SCAN without spin–orbit coupling, with a core electron taken out of one atom in a supercell of 64 atoms, and the valence electrons relaxed (ΔSCF). Our own script subtracts the reference crystal's result", "program": "VASP 6.6.1, with our DFT code and pydefect 0.10.1 for a charged supercell's images", "known_error": "In our tests on 31 lines of mostly covalent crystals with a gap and no oxygen or halogen, it missed the measured shifts by 0.3 eV on average, usually too high, and by about 0.9 in diamond, AlN and ZnS, while in ionic oxides most shifts were about 1 eV too high."}, "notes": ["The hole leaves the supercell charged. The screening part includes a correction of +0.21 eV for its periodic images, with the electrons' permittivity of 7.0 to 8.1 that our DFT code gives in r²SCAN.", "Counted from the valence band's top, as the known error's measurements of such crystals are too, a shift tells as much of that top as of the atom's charge. Counted from the Fermi level, as most spectra are, the line would lie higher by up to that top's real distance from the conduction band. The top is r²SCAN's, whose error differs between kinds of state, so a small shift between two crystals with unlike tops may be the functional's.", "A positive shift is a higher binding energy than the reference's. The initial-state part is from the level's depth in the ground state, and the screening part is positive where the hole is screened less well than in the reference. Satellites, vibrations and surfaces are left out.", "The level's depth is from the crystal's own cell, and the screening part from two runs of the supercell with the same settings, with the hole and without. There the hole's atom is a species of its own, and the others may have softer PAW files.", "The reference was calculated at its measured structure.", "The remaining notes are on the crystal's structure and ground state.", "The gap in r²SCAN+rVV10 is typically 20 to 30% too narrow, by our tests."], "caution": "Some of these results are doubtful; see the notes after them.", "structure": {"cell": {"a": 4.402, "c": 21.583}, "sites": [["Sr", "3a", 0, 0, 0], ["La", "3a", 0, 0, 0.4933], ["As", "3a", 0, 0, 0.753], ["Se", "3a", 0, 0, 0.2456]], "relaxed_in": "r²SCAN+rVV10", "starting_structure": "a calculated one from the Alexandria database"}, "values": {"binding_energy_from_the_valence_band_top_eV": 38.7, "binding_energy_shift_eV": -3.0, "initial_state_part_eV": -3.44, "screening_part_eV": 0.44, "counted_from": "the valence band's top", "reference_counted_from": "the Fermi level"}, "ground_state": {"method": "r²SCAN+rVV10", "program": "our DFT code", "energy_above_hull_meV_per_atom": 65, "magnetic_order": "none"}, "notes_on_the_results": {"notes": ["In the supercell of the reference, arsenic, the hole raises the Fermi level by 0.2 eV, so these energies may all be too low by up to that much."]}, "run_times": {"this_property": ["Our DFT code, r²SCAN DFPT permittivity and Born charges with their ground state (4 atoms, 196 k-points, further k-points of its own for the field's response): 81 s on 4 vCPUs (Intel Xeon).", "pydefect, image-charge correction: 1 s on 4 vCPUs (AMD EPYC).", "Its runs, timed or not, include those on its reference."]}}